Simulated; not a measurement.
{"formula": "Sr5Ge2Te2", "space_group": "Cmce", "property": "band gap under pressure", "method": {"name": "r²SCAN+rVV10, from cells of slightly less and more volume with the shape and atoms relaxed, at 0 K", "program": "dft", "known_error": "In our tests of r²SCAN on nine mostly stiff crystals without moments, the gap's dE/d ln V was on average 1.0 eV from the measured one and its dE/dP 7 meV per GPa, though a soft crystal's error per GPa can be many times that."}, "notes": ["The slopes leave out spin–orbit coupling, which can change them.", "The remaining notes are on the crystal's structure and ground state.", "Without spin–orbit coupling, a narrow gap in r²SCAN+rVV10 of a compound of Sb, Te, Hg or Tl can be too wide as well as too narrow."], "caution": "Some of these results are doubtful; see the notes after them.", "values": {"gap_slope_with_pressure_meV_per_GPa": -12.9, "gap_slope_with_log_volume_eV": 0.5, "least_direct_gap_slope_with_log_volume_eV": 0.47, "hydrostatic_bulk_modulus_GPa": 38.4}, "structure": {"cell": {"a": 16.608, "b": 8.407, "c": 8.417}, "sites": [["Sr", "4a", 0, 0, 0], ["Sr", "16g", 0.1302, 0.17, 0.3315], ["Ge", "8f", 0, 0.1153, 0.6149], ["Te", "8d", 0.2053, 0, 0]], "relaxed_in": "r²SCAN+rVV10", "starting_structure": "a guess, made by putting other elements into another crystal's structure, and relaxing or resizing it with learned potentials"}, "ground_state": {"method": "r²SCAN+rVV10", "program": "dft", "energy_above_hull_meV_per_atom": 0, "band_gap_eV": 1.06, "band_gap_with_spin_orbit_eV": 1.06, "magnetic_order": "none"}, "notes_on_the_results": {"notes": ["With 2% less and more volume (steps of 0.02 in ln V), and the shape and atoms relaxed, the pressure changes by +0.80 and −0.74 GPa, which is a bulk modulus of 38.4 GPa. Each 1% of volume changes a by 0.35%, b by 0.32% and c by 0.33%.", "The r²SCAN+rVV10 gap changes by −11 meV when squeezed and by +9 meV when stretched, so dE/d ln V is 0.50 eV and dE/dP is −12.9 meV per GPa.", "The least direct gap changes by −10 meV when squeezed and by +9 meV when stretched, so its dE/d ln V is 0.47 eV and its dE/dP is −12.2 meV per GPa.", "A slope of under 1 eV in the volume is within the method's error, so even its sign is unsure."]}, "run_times": {"this_property": ["r²SCAN+rVV10 relaxation in a fixed cell, 6 runs (18 atoms, 90 k-points): from 8 s (1 step) to 17 s (4 steps) on 16 vCPUs (AMD EPYC), summing to 81 s.", "r²SCAN+rVV10 single point with band energies, 3 runs (18 atoms, 3×3×3 k-mesh, bands at 28 k-points): 7 to 8 s each on 16 vCPUs (AMD EPYC), summing to 22 s.", "Together these used 27 vCPU-minutes."]}}